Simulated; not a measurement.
{"formula": "CaTiPt", "space_group": "P4/nmm", "property": "plasma frequency and Fermi velocity", "method": {"name": "r²SCAN", "program": "The DFT code and BoltzTraP2 26.3.1", "known_error": "In our tests on 28 metals, its plasma frequencies missed the measured ones by 13% in the median and were mostly too high, most of all in the magnets Fe and FeSn, at 1.7 and 2.6 times the measured."}, "notes": ["BoltzTraP2 interpolated the bands from 147 irreducible k-points. The sums over the Fermi surface are at 300 K, without spin–orbit coupling. The plasma frequency is Drude's, unscreened. All electrons are taken to have one mean free path λ, which isn't calculated. Correlations that make electrons heavier are left out."], "structure": {"origin_choice": 2, "cell": {"a": 4.426, "c": 6.943}, "sites": [["Ca", "2c", 0.25, 0.25, 0.361], ["Ti", "2a", 0.75, 0.25, 0], ["Pt", "2c", 0.25, 0.25, 0.8183]], "relaxed_in": "r²SCAN", "starting_structure": "a calculated one from the Alexandria database"}, "values": {"plasma_frequency_eV": 3.44, "rms_fermi_velocity_1e5_m_per_s": 3.63, "resistivity_times_mean_free_path_1e-16_ohm_m2": 16.2, "lowest_plasma_frequency_eV": 1.99, "highest_plasma_frequency_eV": 3.98, "resistivity_times_mean_free_path_along_best_axis_1e-16_ohm_m2": 12.0, "resistivity_times_mean_free_path_along_worst_axis_1e-16_ohm_m2": 52.0}, "ground_state": {"method": "r²SCAN", "program": "dft", "energy_above_hull_meV_per_atom": 27, "magnetic_order": "none"}, "notes_on_the_results": {"notes": ["The plasma frequency is 3.98 eV in the ab plane and 1.99 along c, with a root mean square of 3.44. On their own k-mesh, these sums have 0.78 states per eV and atom at the Fermi level.", "The resistivity times λ is 12.0 × 10⁻¹⁶ Ω m² in the ab plane and 52.0 along c, with a harmonic mean of 16.2."]}, "run_times": {"this_property": ["r²SCAN single point with band energies, 2 runs (6 atoms, 384 k-points): 20 s (bands at 65 k-points) and 22 s (bands at 147 k-points) on 4 vCPUs (Intel Xeon).", "r²SCAN single point with band energies (6 atoms, 384 k-points, bands at 320 k-points): 10 s on 16 vCPUs (Intel Xeon).", "BoltzTraP2, band interpolation and Boltzmann transport, 2 runs (6 atoms, 4 bands): 3 s (65 irreducible k-points) and 3 s (147 irreducible k-points) on 4 vCPUs (AMD EPYC).", "Together these used 5.9 vCPU-minutes."]}}